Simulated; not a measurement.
{"formula": "ScRuAl", "space_group": "I4mm", "property": "band gap", "method": {"name": "HSE06, without phonons or spin–orbit coupling, but for the values that name the coupling", "program": "dft", "known_error": "In our tests on 13 compounds of Ru, Rh or Os without moments, to which it gave under 2.3 eV, HSE06's gap was always wider than the measured one, by 0.35 eV on average."}, "notes": ["HSE06's band edges were sought on its k-mesh, at points where the ground state's bands lie at or near their edges, and where its own levels pointed to a narrower gap. So a place that symmetry doesn't fix is usually taken from those bands, and is only rough.", "The change that spin–orbit coupling makes to the gap is from HSE06 made self-consistent with it.", "Coordinates of k are in the reciprocal axes of the conventional cell."], "caution": "The crystal's structure or ground state is in some doubt; see the notes after the results.", "values": {"band_gap_eV": 0.37, "gap_type": "indirect", "valence_top_at": "near k = (0.23, 0.23, 0)", "conduction_bottom_at": "near k = (0.39, 0, 1)", "least_direct_gap_eV": 0.95, "least_direct_gap_at": "near k = (0.27, 0.27, 0)", "band_gap_with_spin_orbit_eV": 0.35, "least_direct_gap_with_spin_orbit_eV": 0.9}, "structure": {"cell": {"a": 3.202, "c": 9.572}, "sites": [["Sc", "2a", 0, 0, 0], ["Ru", "2a", 0, 0, 0.3328], ["Al", "2a", 0, 0, 0.7034]], "relaxed_in": "r²SCAN", "starting_structure": "a calculated one from the Open Quantum Materials Database"}, "ground_state": {"method": "r²SCAN", "program": "dft", "energy_above_hull_meV_per_atom": 3, "band_gap_eV": 0.0, "magnetic_order": "none"}, "notes_on_the_results": {"notes": ["The remaining notes are on the crystal's structure and ground state.", "The ground state's bands, in r²SCAN, touch or overlap only slightly, and that functional can close a real gap."]}, "run_times": {"this_property": ["HSE06 single point with band energies, 3 runs (3 atoms, 432 k-points): from 15 s (bands at 10 k-points) to 21 s (bands at 9 k-points) on 16 vCPUs (AMD EPYC), summing to 54 s.", "r²SCAN+SOC single point with band energies (3 atoms, 576 k-points, with a search for the band edges over many further k-points): 9 s on 4 vCPUs (AMD EPYC).", "HSE06+SOC single point with band energies, 3 runs (3 atoms, 432 k-points): from 66 s (bands at 4 k-points) to 75 s (bands at 11 k-points) on 16 vCPUs (AMD EPYC), summing to 3.6 min.", "Together these used 73 vCPU-minutes."]}}